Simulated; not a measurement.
{"formula": "Ce5UN6", "space_group": "C2/m", "property": "magnetic ground state among collinear orders", "method": {"name": "r²SCAN", "program": "dft", "known_error": "On compounds of Ce, Yb and the actinides in our tests, it told rightly whether a magnet has a net moment or is an antiferromagnet in 29 of 41, and gave moments to 30 of 43 that have no magnetic order. Its competing phases and elements may have used any of our builds. Put on one zero, their energies agreed within 0.13 meV per atom in nine of ten, but about one magnetic run in fifty ended in another state."}, "notes": ["The moments are spins alone, and a site's is that within a sphere whose radius is about 0.4 of its atom's shortest bond.", "A label such as Ce1 counts that element's sites, in the structure's order.", "The values with spin–orbit coupling rest on a further run, with no atom moved and the spins started along c. All the others leave it out. A small change in Ce's spin doesn't show that the coupling matters little.", "r²SCAN leaves the 4f electron of trivalent Ce at the Fermi level, which can make an insulator a metal. A partly filled 4f shell has several states in r²SCAN, and a calculation can end in one that is up to 0.1 eV per atom above the lowest.", "A partly filled 5f shell has several states in r²SCAN, and a calculation can end in one that is up to 0.1 eV per atom above the lowest, with another gap and another ranking of the magnetic orders. In our tests, r²SCAN's volumes for metals with moments on uranium ran from 4% too small to 7% too large. In our tests against measurement, r²SCAN bound U₂N₃ too strongly, by 0.12 to 0.15 eV per atom, though it had UN's formation energy right.", "The moments on uranium are the spins alone, without the orbital moment, which opposes the spin and is usually as large or larger. The real moments on uranium, and their order, may be quite different, and in many such metals they vanish.", "DFT can miss strong correlation in the 5f bands of uranium, so the real states at the Fermi level may be quite different.", "r²SCAN can give a metal moments that are too large, or that the real one lacks, and can choose the wrong order.", "The moment on Ce is the spin alone, without the orbital moment, which opposes the spin and is usually larger."], "caution": "Some of these results are doubtful; see the notes after them.", "values": {"magnetic_order": "antiferromagnetic", "kind_of_order_is_decided_in_this_method": false, "net_moment_μB_per_formula_unit": 0.0, "site_moments_μB": {"Ce1": [0.64, -0.64], "Ce2": [0.63, -0.63], "Ce3": [0.58, -0.58], "U": [0.77, -0.77], "N1": [0.03, -0.03], "N2": 0.0}, "with_spin_orbit": {"sizes_of_spin_moments_μB": {"Ce": 0.59, "U": 0.64}}, "without_it_on_the_same_k_points": {"sizes_of_spin_moments_μB": {"Ce": 0.61, "U": 0.77}}, "list_of_orders": [{"order": "the ground state's order (spins opposed in 3/4 of the U–U pairs at 6.18 Å, all of the Ce1–Ce2 pairs at 3.55 Å, half at 3.58 Å and 2/3 of the Ce3–U pairs at 3.57 Å)", "energy_meV_per_magnetic_atom": -2.4}, {"order": "spins opposed in half of the U–U pairs at 6.18 Å, none of the Ce1–Ce2 pairs at 3.55 Å, all at 3.58 Å and 2/3 of the Ce3–U pairs at 3.57 Å", "energy_meV_per_magnetic_atom": -1.9}, {"order": "Ce opposed to U (spins opposed in none of the U–U pairs at 6.18 Å, none of the Ce1–Ce2 pairs at 3.55 Å, none at 3.58 Å and all of the Ce3–U pairs at 3.57 Å)", "energy_meV_per_magnetic_atom": 0}]}, "structure": {"cell": {"a": 6.183, "b": 10.702, "c": 6.175, "beta": 109.37}, "sites": [["Ce", "2a", 0, 0, 0], ["Ce", "4g", 0, 0.3312, 0], ["Ce", "4h", 0, 0.1664, 0.5], ["U", "2d", 0, 0.5, 0.5], ["N", "4i", 0.2709, 0, 0.7365], ["N", "8j", 0.2301, 0.3465, 0.7296]], "relaxed_in": "r²SCAN", "starting_structure": "a calculated one from the Alexandria database"}, "ground_state": {"method": "r²SCAN", "program": "dft", "energy_above_hull_meV_per_atom": 0}, "notes_on_the_results": {"notes": ["By their coarse meshes of k-points, the list's energies can be several meV off.", "The magnetic order is undecided, since the lowest states are too close to rank with confidence. One of them has a net moment of 3.2 μB per formula unit, and the values are for another. U spins are opposed in 3/4 of the U–U pairs at 6.18 Å and in none at 7.14 Å. Ce spins are opposed in all of the Ce1–Ce2 pairs at 3.55 Å and in half of the Ce2–Ce2 pairs at 3.55 Å. The spins form alternating (111) layers, 1.1 Å apart.", "This is the lowest state found from 44 collinear starts. The list's distances and energies, per Ce or U atom, are from rougher runs with fewer k-points, on the structure relaxed from parallel spins. With the two compared states relaxed and with the full k-points, this state lies 2.9 meV per Ce or U atom below the state that parallel spins led to. Some spins of a parallel start turned over by themselves, so there is no relaxed parallel state to compare with. The list leaves out further states, from +2.4 up."]}}